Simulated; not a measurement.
{"formula": "Fe7Co", "space_group": "Immm", "property": "surface energy and work function", "of": {"face": "(0 1 1)", "terminations": ["half a plane of Fe, with Fe at 0.49 Å, Fe at 0.98 Å, Fe at 1.47 Å, Fe at 1.96 Å, Fe at 2.46 Å and Co at 2.94 Å beneath it as cut", "half a plane of Fe, with Fe at 0.50 Å and Co at 0.98 Å beneath it as cut"]}, "method": {"name": "r²SCAN on a slab", "program": "dft", "known_error": "In our r²SCAN tests on four faces of Fe and Ni, work functions were 0.25 to 1.0 eV too low, and Fe's mean surface energy matched measurement; other magnets' are untested."}, "notes": ["The slab was started in the crystal's magnetic order, and no other was tried at the face.", "The surface stress is rough: in our test on one face of a metal, it went from 0.8 to 1.9 N/m with the mesh and the thickness.", "The moments are sizes, for each element's outermost atoms, however deep those lie. Each is within a sphere whose radius is about 0.4 of its atom's shortest bond, so a change in that bond at the face changes the value by that alone.", "The cut leaves half of one plane on each side, and a face that ends in a whole plane can have very different values.", "The cut breaks 59.2 Fe–Fe (2.46 to 2.88 Å) and 16.9 Fe–Co (2.47 to 2.86 Å) bonds per nm², for the two new faces together.", "The slab's two sides differ, so its energy and stress are their means, and any pair of numbers is in the order of the terminations.", "The slab is bare and stoichiometric. A learned potential (PET-OMat) chose its cut and starting positions, from which r²SCAN relaxed it, with its middle held. A reconstruction may have been missed, and no other thickness was tried.", "The remaining notes are on the crystal's structure and ground state.", "r²SCAN puts the magnetic metals Cr, Fe and Co too low in energy beside many of their compounds, so one that has been made can seem unstable, most of all where that element is among its competing phases.", "r²SCAN can give a metal moments that are too large, or that the real one lacks, and can choose the wrong order."], "structure": {"cell": {"a": 2.846, "b": 4.043, "c": 16.128}, "sites": [["Fe", "2a", 0, 0, 0], ["Fe", "4i", 0, 0, 0.2501], ["Fe", "4j", 0.5, 0, 0.1258], ["Fe", "4j", 0.5, 0, 0.3768], ["Co", "2c", 0.5, 0.5, 0]], "relaxed_in": "r²SCAN", "starting_structure": "a calculated one from the Alexandria database", "slab": {"atoms": 48, "thickness_A": 11.8, "surface_cell": {"a": 2.85, "b": 16.63, "gamma": 90.0}}}, "values": {"mean_surface_energy_J_per_m2": 2.63, "work_function_eV": [4.38, 4.38], "mean_tensile_surface_stress_averaged_over_directions_N_per_m": 2.1, "outer_atoms_move_out_from_slab_middle_A": [{"Fe": -0.1}, {"Fe": -0.12}], "moment_within_spheres_of_topmost_atoms_μB": [{"Fe": 3.06, "Co": 1.92}, {"Fe": 3.07, "Co": 1.94}], "their_moment_within_spheres_in_the_crystal_μB": [{"Fe": 2.77, "Co": 1.91}, {"Fe": 2.77, "Co": 1.91}]}, "ground_state": {"method": "r²SCAN", "program": "dft", "energy_above_hull_meV_per_atom": 3, "magnetic_order": "ferromagnetic"}, "notes_on_the_results": {"notes": ["Another cut of this face gives 2.63 J/m², as the mean of its two sides.", "Another cut of this face gives 2.66 J/m²."]}, "run_times": {"this_property": ["The learned potential PET-OMat, first guess at the structure, which DFT may not use (8 atoms): 13 s on 4 vCPUs (AMD EPYC).", "The learned potential PET-OMat, screening and relaxations of candidate slabs, 3 runs (at most 96 atoms): from 60 s (1 face) to 2.6 min (14 faces) on 16 vCPUs, summing to 4.7 min.", "r²SCAN relaxation in a fixed cell, 7 runs (spin-polarised, cell with vacuum): from 50 s (16 atoms, 117 k-points, 5 steps) to 4.6 min (64 atoms, 26 k-points, 5 steps) on 16 vCPUs (AMD EPYC), summing to 19 min.", "r²SCAN single point, 12 runs (spin-polarised): from 57 s (8 atoms, 2,394 k-points) to 5.8 min (48 atoms, 76 k-points, cell with vacuum) on 16 vCPUs (AMD EPYC), summing to 28 min.", "Together these used 14 vCPU-hours.", "These runs were for 7 cuts of its faces together."]}}